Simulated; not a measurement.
{"formula": "Ni3(BO3)2", "space_group": "Pnnm", "property": "the electronic and static permittivities, Born charges and optical vibrations at Γ", "method": {"name": "the dielectric response, starting from the crystal as relaxed in r²SCAN", "program": "our DFT code", "run_in": "r²SCAN, with HSE06's ε∞", "as_run": ["Our DFT code calculated the vibrations at Γ and the Born charges in r²SCAN, from the forces and the Berry phases with atoms moved, for the relaxed crystal, in its magnetic order and averaged over that order's domains. Perturbation theory here doesn't take that functional with spin, so the electronic permittivity is HSE06's, on the same structure. In our tests HSE06's electronic permittivity was 5% below the measured one in MnO, and 7 to 25% below PBEsol+U's in four oxides."], "by_quantity": ["birefringence: HSE06, on the structure from r²SCAN, of the electrons alone, at long wavelengths; in size", "electronic permittivity: HSE06, on the structure from r²SCAN", "refractive index: HSE06, on the structure from r²SCAN, of the electrons alone, at long wavelengths"], "in_general": "Perturbation theory gives the electronic permittivity and, except in most magnets, the Born charges. Where it can't take the ground state's functional, another stands in. Harmonic vibrations give the ions' part. Against measurements, r²SCAN's electronic permittivity was typically 5% off (HSE06's 2%), at worst 31% high or 66% low, and the top frequency 3%. Across 120 crystals, r²SCAN's static permittivity was typically 4% off below 20, and 21% above. Our DFT code gives the electrons' response and force constants. A repeat uses VASP. Our own scripts take slopes where runs give only forces or Berry phases, impose symmetry and sum rules, find the modes, and apply Gonze and Lee's formulas."}, "notes": ["Our DFT code calculated the vibrations at Γ and the Born charges in r²SCAN, from the forces and the Berry phases with atoms moved, for the relaxed crystal, in its magnetic order and averaged over that order's domains. Perturbation theory here doesn't take that functional with spin, so the electronic permittivity is HSE06's, on the same structure. In our tests HSE06's electronic permittivity was 5% below the measured one in MnO, and 7 to 25% below PBEsol+U's in four oxides."], "structure": {"cell": {"a": 4.449, "b": 5.398, "c": 8.276}, "sites": [["Ni", "2a", 0, 0, 0], ["Ni", "4f", 0, 0.5, 0.1834], ["B", "4g", 0.4581, 0.2536, 0], ["O", "4g", 0.2453, 0.6764, 0], ["O", "8h", 0.2012, 0.7016, 0.3592]], "relaxed_in": "r²SCAN", "starting_structure": "a measured one from the Crystallography Open Database"}, "values": {"electronic_permittivity": "3.62 (in HSE06, on the structure from r²SCAN)", "static_permittivity": 7.2, "refractive_index": "1.902 (in HSE06, on the structure from r²SCAN)", "birefringence": "0.056 (in HSE06, on the structure from r²SCAN)", "lowest_optical_vibration_at_Γ_in_cm⁻¹": "130 (in r²SCAN)", "highest_vibration_at_Γ_without_the_longitudinal_shift_in_cm⁻¹": "1274 (in r²SCAN)", "highest_vibration_at_Γ_with_the_longitudinal_shift_in_cm⁻¹": 1411}, "notes_on_the_results": {"notes": ["Electronic permittivity ε∞, with the ions held: 3.74 along a, 3.59 along b and 3.53 along c, with a mean of 3.62. Well below the gap and above the vibrations, the mean gives a refractive index of 1.902, and the birefringence is 0.056.", "Born charges in e, as means over directions: Ni1 +1.94 (principal values +1.31, +1.99 and +2.51), Ni2 +2.15 (principal values +1.94, +2.17 and +2.32), B +2.31 (principal values +1.23, +2.34 and +3.35), O1 −1.89 (principal values −2.70, −1.72 and −1.27), O2 −1.76 (principal values −2.14, −1.68 and −1.48).", "Static permittivity, with the ions free and the cell held: 7.65 along a, 7.52 along b and 6.46 along c, with a mean of 7.21. Of the 3.59 that the ions add to the mean, 0.63 comes from the vibration at 337 cm⁻¹ (kinetic energy 60% O and 32% Ni), 0.59 from that at 368 cm⁻¹ (50% Ni and 44% O) and 0.58 from that at 324 cm⁻¹ (50% O, 36% Ni and 15% B). The lowest vibration that adds 0.1 or more is at 254 cm⁻¹ (89% Ni), and adds 0.19. The polar vibrations' mean frequency, weighted by what each adds and taken over inverse squares, is 383 cm⁻¹. That leaves out those under 254 cm⁻¹, which together add only 0.09.", "Optical vibrations at Γ, without the longitudinal shift, run from 130 to 1274 cm⁻¹, and number 63. The lowest one's kinetic energy is 57% Ni and 36% O, and the highest one's 74% B and 26% O. With the field that a long polar wave brings, the highest frequency in any direction is 1411 cm⁻¹.", "For comparison, the crystal was relaxed again and calculated wholly in PBEsol, with a U of 6.2 eV on Ni. Its volume there is 0.8% larger. That gives a mean electronic permittivity of 3.99 and a static one of 7.82, with the lowest vibration at 129 cm⁻¹."]}, "run_times": {"this_calculation": ["Our DFT code, r²SCAN finite-difference Γ-point phonons with their ground state (44 atoms, 45 k-points, spin-polarised): 98 min on 16 vCPUs (Intel Xeon).", "Our DFT code, r²SCAN single point with Berry-phase polarisation, 34 runs (44 atoms, 72 k-points, spin-polarised): 3.1 to 14 min each on 16 vCPUs, summing to 4.7 h.", "Our DFT code, HSE06 single point (44 atoms, 12 k-points, spin-polarised): 10 min on 16 vCPUs (Intel Xeon).", "Our DFT code, HSE06 DFPT permittivity and Born charges with their ground state (44 atoms, 12 k-points, spin-polarised): 34 min on 32 vCPUs (Intel Xeon).", "Our DFT code, PBEsol+U single point (44 atoms, 24 k-points, spin-polarised): 53 s on 4 vCPUs (Intel Xeon).", "Our DFT code, PBEsol+U single point (44 atoms, 120 k-points, spin-polarised): 67 s on 16 vCPUs (Intel Xeon).", "Our DFT code, PBEsol+U relaxation (44 atoms, 24 k-points, spin-polarised, 6 steps): 46 s on 16 vCPUs (AMD EPYC).", "Our DFT code, PBEsol+U single point with band energies, 3 runs (44 atoms, 120 k-points, spin-polarised): from 52 s (bands at 15 k-points) to 1.9 min (bands at 71 k-points) on 16 vCPUs, summing to 3.8 min.", "Our DFT code, PBEsol+U DFPT Γ-point phonons, permittivity and Born charges with their ground state (44 atoms, 24 k-points, 96-point k-mesh for the field's response in a reduced basis, spin-polarised): 61 min on 16 vCPUs (AMD EPYC).", "Together these used 139 vCPU-hours."]}}